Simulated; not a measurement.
{"material": "amorphous In₈₈Sn₇Si₅ oxide", "family": "amorphous oxide semiconductors", "design": {"base": "In", "second": "Si", "second_percent": 5, "third": "Sn", "third_percent": 7, "fourth": null, "fourth_percent": 0}, "nominal_atomic_percent": {"In": 34.38, "O": 60.94, "Si": 1.95, "Sn": 2.73}, "method": "The learned potential PET-MAD-S 1.6 cooled 6 melts of about 99 atoms (starting temperature 3100 to 3600 K) at 68 to 210 K/ps, with its pressure corrected to DFT's, to 45% of their starting temperature, and then to 300 K in a few ps. r²SCAN+rVV10 then relaxed each glass's atoms and volume at 0 K. Springs kept the hot anions from pairing. So fast a quench leaves more disorder than a real glass has, and the composition may really crystallise or unmix. VASP then calculated the cells in r²SCAN+rVV10 at one k-point, without spin. A cell counts as relaxed if no force is over 0.15 eV/Å. A learned potential proposes how the ions follow a strain or a field, and directions in which it slides are pinned. That can leave one cell's modulus a fifth too high. The moduli are Voigt's averages, an upper bound. Neighbours are counted within 1.32 times the cation's usual distance to its three nearest anions, and their means are over the cations. The mean bond length averages each kind of bond's median. The formation energy is from the elements' crystals and molecules, whose runs had their own cutoff and k-meshes, with no correction. The electrons' responses are plain r²SCAN's. ε∞ is from our DFT code, by perturbation theory on a 3×3×3 mesh, with the cells as VASP had relaxed them. The ions' part of κ is VASP's, with Born charges from a finite field at one k-point. The spectrum is VASP's, of independent electrons on a 3×3×3 mesh, with the empty bands raised by HSE06's shift. Tauc's line is fitted where α is 30,000 to 200,000 per cm, and no gap is given where it ends well below the cells' lowest transitions. The index is at 633 nm, from our DFT code's ε∞, with that spectrum's dispersion.", "check_against_measurements": {"summary": "Against measurements on dense films and bulk glasses of oxides and oxynitrides, this method's mean error, and its root-mean-square error in a change, were: density 1% low and 5% (45 cases); Young's modulus 18% low and 21% (29 cases); index 1% high and 3% (34 cases); dielectric constant κ 3% low and 37% (76 cases); Tauc gap 13% low and 23% (31 cases, and 1 with no value). Over amorphous materials of all sorts, they were 1% high and 2% for 50 bond lengths, and 1% high and 13% for 53 coordination numbers. No formation energy or thermal conductivity was compared. Those cases had ε∞ from VASP's finite field at one k-point, so the index and κ with our DFT code's ε∞ haven't been compared with measurements.", "properties": {"density": {"bar": "met", "least_change_taken_as_resolved": "12%"}, "Young's modulus": {"bar": "missed, with an error in a change of 21% (23% among films), against a bar of 11% and 64% for predicting no change", "least_change_taken_as_resolved": "26%"}, "refractive index": {"bar": "missed, with an error in a change of 4.1% among films, against a bar of 3.5% and 19% for predicting no change", "least_change_taken_as_resolved": "7%"}, "dielectric constant κ": {"bar": "missed, with an error in a change of 37% (45% among films), against a bar of 15% and 90% for predicting no change", "least_change_taken_as_resolved": "57%"}, "mean bond length": {"bar": "missed, with an error in a change of 2.7% among films, against a bar of 2% and 22% for predicting no change", "least_change_taken_as_resolved": "4%"}, "mean coordination number": {"bar": "missed, with an error in a change of 13% (15% among films), against a bar of 10% and 69% for predicting no change", "least_change_taken_as_resolved": "17%"}}}, "density_g_per_cm3": {"mean": 6.606, "standard_error": 0.057, "cells": 6}, "youngs_modulus_gpa": {"mean": 107.957, "standard_error": 3.611, "cells": 6}, "refractive_index": {"mean": 2.15, "standard_error": 0.009, "cells": 4}, "static_dielectric_constant": {"mean": 14.766, "standard_error": 0.688, "cells": 4}, "mean_coordination": {"mean": 5.591, "standard_error": 0.056, "cells": 6}, "mean_bond_length_angstrom": {"mean": 2.136, "standard_error": 0.003, "cells": 6}, "formation_energy_ev_per_atom": {"mean": -1.848, "standard_error": 0.005, "cells": 6}, "reuss_lower_bound_on_youngs_modulus_gpa": 99.299, "neighbours": {"In": {"O": {"number": 5.676, "median_distance_angstrom": 2.163}}, "O": {"In": {"number": 3.199, "median_distance_angstrom": 2.163}, "Si": {"number": 0.133, "median_distance_angstrom": 1.64}, "Sn": {"number": 0.251, "median_distance_angstrom": 2.051}}, "Si": {"O": {"number": 4.0, "median_distance_angstrom": 1.64}}, "Sn": {"O": {"number": 5.688, "median_distance_angstrom": 2.051}}}, "notes_on_the_results": {"remarks": ["1 of the 6 melts showed Bragg peaks at first, and ended amorphous only when cooled again, faster.", "HSE06's highest filled and lowest empty levels at Γ, which may be a defect's, lie 2.28, 2.14, 2.16, 2.11 eV apart in the cells. It puts the six levels on each side of the gap 1.07 eV further apart, on average, than r²SCAN does.", "No Tauc gap is given, since the fitted line ends below the cells' lowest transitions.", "The cells' own indices are 2.150, 2.143, 2.133, 2.175, and those cells' mean density is 6.593 g/cm³."]}, "run_times": ["r²SCAN response to a field in our DFT code, 4 runs (97 to 100 atoms): 28 to 29 s each on one H100."]}